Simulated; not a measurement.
{"step": "CH2CH2I* + O* → CH2ICH* + OH*", "face": "Mo(110)", "about": "Part of a network of reactions for the thermal atomic layer deposition of Mo on itself. The slab was cut from the crystal at rev-vdW-DF2's lattice (a = 3.149 Å), and is 6.7 Å thick, with its lowest 50% of atoms held. In rev-vdW-DF2's tests of this slab with Cl, CO and an adatom, a finer k-mesh than the energies' moved an energy of adsorption by up to 0.03 eV (1.5%), a wider cell (where the site was the same) by 0.02 eV (0.8%), and more held layers by 0.02 eV (0.9%), where the percentages are of those energies' mean size. ", "method": "Plane-wave PAW DFT in our DFT code. rev-vdW-DF2 made the structures and vibrations, from starts that learned potentials proposed, and r²SCAN+rVV10, optB88-vdW and RPBE are single points on those structures. optB88-vdW is close kin to rev-vdW-DF2, so their agreement shows little, and RPBE has no dispersion, so it binds large fragments too weakly. A star marks what is adsorbed. Each fragment is alone in its cell on a clean face, where a film that grows is crowded and rough. Energies are electronic, with no zero-point energy unless they say so. The slab is Mo64, with its lowest 32 atoms held, in a cell of 1.12 nm² by 25 Å, with a dipole correction. Its k-mesh is 2×2 shifted for structures and 3×3 for energies, which are extrapolated from a Gaussian smearing of 0.2 eV. Each energy had a search for lower electronic states. rev-vdW-DF2's also tested for a magnet, and the other methods have spin only where it found one. Wavenumbers are with the slab held still, so by the reduced mass the stretch of a bond to one of its atoms is too low, by up to about half where that atom is much the lighter. Reactants and products are each at their lowest found, and apart, from runs that aren't among those timed here. Atoms count as bonded within 1.22 times the sum of their covalent radii plus 0.1 Å, and hollows of different stacking aren't told apart.", "search": "The learned potential PET-MAD began 18 scans and 40 guesses with the bonds half made, and refined the lowest, which it also tried at 24 other places. Another learned potential climbed from 32 copies of the lowest tops. DFT tried 4 of the lowest paths, and a lower one may exist. Moves between sites and conformers are taken to be faster than the step. One calculator jumped between all these structures, which is the likely cause of any warning on its trajectory's energy.", "known_errors": ["Against 15 barriers of small molecules on Ru, Rh, Ir and NiAl, derived from measurements (three are those of functionals that match molecular beams, one of them RPBE), the mean absolute error was 0.41 eV (46% of the mean size) in rev-vdW-DF2, 0.50 (55%) in r²SCAN+rVV10, 0.35 (39%) in optB88-vdW and 0.16 (18%) in RPBE. On average rev-vdW-DF2 put the 7 from the gas 0.56 eV (77%) too low, the 5 splittings on the surface 0.29 eV (31%) too low and the 3 recombinations 0.28 eV (22%) too high. In rev-vdW-DF2, 29 differences between them of over 0.2 eV (0.87 on average) were 58% off, and 86% had the right sign. So rev-vdW-DF2 missed our pass mark (0.2 eV and 25%, with differences under 50% off and 85% right in sign). RPBE met it. Trends between faces are barely tested. No measured case had a halogen, a precursor or a large ligand, or was on Mo or a silicide.", "A random 162 steps were searched again on PET-MAD alone, about three times as hard and from another seed. In rev-vdW-DF2 its top was over 0.1 eV lower (about 14% of a typical barrier) in 24, and that much higher in 11. Only 10 of the lower ones were converged saddles that lead to the products, and those were at most 0.5 eV lower.", "As a test of the program alone, VASP made r²SCAN+rVV10 single points on the same structures for 1099 steps of smaller fragments without spin. Its barriers differed from our DFT code's by a mean 0.004 eV (0.6% of their mean size), and by at most 0.03."], "outcome": "On the lowest proposed path DFT couldn't converge this step's saddle, so the barrier is only an estimate, which may be too high or too low. The top is no stationary point: DFT relaxed it with its reacting coordinates held where PET-MAD's path was highest, and with springs on any other bond within the adsorbate that was about to part. ", "in_rev-vdW-DF2": {"apart": {"CH2CH2I*": "C to 3 Mo; H to 1 Mo (×2)", "O*": "O to 3 Mo", "OH*": "O to 3 Mo"}, "at_the_top": {"bonds_to_the_slab_Å": {"C1–Mo(s)": [2.25, 2.41], "H2–Mo(s)": [1.95], "O8–Mo(s)": [2.03, 2.05, 2.09]}, "own_bonds_Å": {"C1–H2": 1.34, "C1–H3": 1.1, "C1–C4": 1.49, "C4–H5": 1.09, "C4–H6": 1.12, "C4–I7": 2.23}, "bader_charge_e": -1.57, "bader_charges_e": {"C1": -0.41, "H2": 0.02, "H3": 0.04, "C4": -0.12, "H5": 0.06, "H6": -0.03, "I7": -0.06, "O8": -1.07}, "work_function_eV": {"clean": 4.84, "with_it": 5.04}, "d_band_centre_of_the_bonded_atoms_when_clean_eV": -0.21, "largest_move_of_a_slab_atom_Å": 0.14, "structure_Å": "C1 0.00 0.00 2.00; H2 0.22 -1.32 2.04; H3 -0.92 0.04 2.61; C4 1.14 0.66 2.71; H5 0.91 1.67 3.07; H6 2.12 0.65 2.17; I7 1.80 -0.44 4.54; O8 -0.08 -3.15 1.25; Mo(s) 0.31 -1.45 0.10; Mo(s) -0.62 1.04 0.10; Mo(s) -1.50 -4.01 0.09; Mo(s) 1.28 -4.09 0.03"}}, "notes": ["CH2ICH* has no energy, as it relaxed to CH2CH* + I*.", "Another path has a saddle in rev-vdW-DF2, at +0.88 eV from this top."], "run_times": ["a search for a fragment's poses with the learned potential PET-MAD (71 atoms): 497 s on 16 vCPUs (AMD EPYC).", "a search for a step's saddles with the learned potential PET-MAD (72 atoms): 1,126 s on 16 vCPUs (AMD EPYC).", "rev-vdW-DF2 search for a saddle and its ends in our DFT code, with the learned potential PET-MAD choosing the steps, 2 runs (72 atoms): 565 to 2,357 s each on 16 vCPUs (AMD EPYC).", "rev-vdW-DF2 relaxation of a slab in our DFT code (64 atoms): 29 s on 16 vCPUs (AMD EPYC).", "rev-vdW-DF2 single point on a slab in our DFT code, with a search for lower electronic states, 3 runs (64 to 72 atoms): 20 to 434 s each on 16 vCPUs (AMD EPYC).", "r²SCAN+rVV10 single point on a slab in our DFT code, with a search for lower electronic states, 2 runs (64 to 72 atoms): 166 to 223 s each on 16 vCPUs (AMD EPYC).", "optB88-vdW single point on a slab in our DFT code, with a search for lower electronic states, 2 runs (64 to 72 atoms): 41 to 82 s each on 16 vCPUs (AMD EPYC).", "RPBE single point on a slab in our DFT code, with a search for lower electronic states, 2 runs (64 to 72 atoms): 45 to 65 s each on 16 vCPUs (AMD EPYC).", "searches for saddles and their ends with a learned potential, and not DFT (72 atoms): 35 s on one shared H100.", "rev-vdW-DF2 force constants of an adsorbate by finite differences in our DFT code, 2 runs (72 atoms): 340 to 377 s each on 16 vCPUs (AMD EPYC)."]}